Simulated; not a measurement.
{"formula": "FeGa3", "space_group": "P4_2/mnm", "property": "sound speeds, the Debye temperature, and rough estimates of the thermal conductivity", "method": {"name": "Christoffel's equation for sound, starting from the crystal as relaxed in optB86b-vdW", "program": "VASP 6.6.1", "run_in": "optB86b-vdW", "by_quantity": ["Debye temperature, longitudinal speed of sound, transverse speed of sound: optB86b-vdW, from the elastic constants"], "in_general": "The elastic constants, from strained cells in the ground state's own method, give the speeds and the Debye temperature. Cahill's model gives the conductivity of a glass, and Slack's formula a rough one for the crystal, with no scattering calculated and the anharmonicity guessed from Poisson's ratio. In our test on 51 measured crystals, with r²SCAN's elastic constants, Slack's was typically off by a factor of 2.6, either way. The ground state's own program gives the stresses. Our own scripts fit the elastic constants to them, and apply the published formulas."}, "values": {"longitudinal_sound_speed_of_a_polycrystal_in_km/s": 5.36, "shear_sound_speed_of_a_polycrystal_in_km/s": 3.14, "Debye_mean_of_the_sound_speeds_in_km/s": 3.47, "highest_sound_speed_in_any_direction_in_km/s": 5.62, "lowest_sound_speed_in_any_direction_in_km/s": 2.61, "acoustic_impedance_of_a_polycrystal_in_MRayl": 37.3, "Debye_temperature_from_the_elastic_constants_in_K": 411, "least_lattice_thermal_conductivity_at_300_K_by_Cahill's_model_in_W/(m_K)": 0.92, "lattice_thermal_conductivity_at_300_K_by_Slack's_formula_in_W/(m_K)": 9.4}, "structure": {"cell": {"a": 6.226, "c": 6.527}, "sites": [["Fe", "4f", 0.1564, 0.1564, 0], ["Ga", "4c", 0, 0.5, 0], ["Ga", "8j", 0.3446, 0.3446, 0.2625]], "relaxed_in": "optB86b-vdW", "starting_structure": "a measured one from the Crystallography Open Database"}, "notes_on_the_results": {"notes": ["Sound, from the elastic constants by VASP's optB86b-vdW: in a polycrystal 5.36 km/s lengthwise and 3.14 in shear, from a bulk modulus of 108 GPa, a shear modulus of 68.7 GPa and a density of 6.96 g/cm³. Its acoustic impedance is 37.3 MRayl.", "The three waves' speeds in km/s are 5.32, 3.44 and 3.43 along a; 4.63, 3.44 and 3.44 along c. Over all directions they range from 2.61 to 5.62.", "Debye temperature: 411 K, from a mean speed of 3.47 km/s, which is over the single crystal's directions and weights the slowest waves most.", "Cahill's model gives 0.92 W/(m K) at 300 K for the conductivity that its lattice would have as a glass, which is roughly the least that it could have.", "Slack's formula gives 9.4 W/(m K) at 300 K, for 16 atoms in the primitive cell and a Grüneisen parameter of 1.44, which is only guessed from Poisson's ratio, 0.24. No scattering of phonons was calculated."]}, "run_times": {"this_calculation": ["The learned potential PET-OMat, finite-difference Hessian to precondition DFT's relaxation, 4 runs (16 atoms): 7 to 8 s each on 4 vCPUs (AMD EPYC), summing to 30 s.", "VASP, optB86b-vdW relaxation in a fixed cell for the elastic constants, 4 runs (16 atoms, 9×9×9 k-mesh): from 14 min (2 steps) to 18 min (3 steps) on 32 vCPUs (AMD EPYC), summing to 64 min.", "Together these used 34 vCPU-hours."]}}